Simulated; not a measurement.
{"formula": "ScBr3", "space_group": "R-3", "property": "Seebeck coefficient against doping and temperature", "of": {"carriers": "holes"}, "method": {"name": "Boltzmann equation at a constant relaxation time, on r²SCAN's bands with spin–orbit coupling and without rVV10", "program": "The DFT code and BoltzTraP2 26.3.1", "known_error": "In our only tests with gaps over 1 eV in r²SCAN, on three oxides and TiCoSb, whose gaps reach 2.2 eV, it fell short of all 14 measured coefficients, typically by a third."}, "notes": ["BoltzTraP2 interpolated the bands from 146 k-points that symmetry leaves distinct, and misses further points near the edges by about 2 meV.", "Each mass is that of one parabolic band with as many holes and the same conductivity or Seebeck coefficient.", "The values without an axis are for grains of all orientations side by side.", "While one sign of carrier conducts, the coefficient depends on how the relaxation time changes with energy, and not on its length. The second set of values has scattering in proportion to the density of states, which in doped crystals missed measurements by more, nearly always falling short, and sometimes had the wrong sign.", "The highest power factor is sought among the dopings of 10¹⁷ to 10²¹ per cm³ that give the coefficient the carriers' own sign, and leave the Fermi level within 0.5 eV of the gap.", "Doping only moves the Fermi level in the static crystal's bands, which is crude at 10²¹ per cm³. Phonon drag and polarons are left out, and whether the crystal can be so doped or so heated isn't calculated.", "The remaining notes are on the crystal's structure and ground state.", "The gap of a halide in r²SCAN+rVV10 is typically 25 to 35% too narrow, by our tests."], "values": {"net_doping_per_cm3": [1e+18, 1e+19, 1e+20, 1e+21], "seebeck_coefficient_microvolt_per_K": {"300 K": [580, 383, 202, 72], "600 K": [688, 490, 296, 123], "900 K": [741, 543, 346, 158]}, "seebeck_coefficient_with_scattering_by_density_of_states_microvolt_per_K": {"300 K": [497, 302, 130, 28], "600 K": [608, 411, 220, 59], "900 K": [669, 471, 275, 94]}, "seebeck_coefficient_by_axis_microvolt_per_K": {"a": {"300 K": [618, 421, 236, 81], "600 K": [714, 515, 319, 133], "900 K": [756, 558, 360, 166]}, "c": {"300 K": [555, 358, 176, 59], "600 K": [662, 464, 271, 109], "900 K": [722, 524, 328, 147]}}, "conductivity_over_relaxation_time_1e18_per_ohm_m_s": {"300 K": [0.018, 0.18, 1.7, 14], "600 K": [0.015, 0.14, 1.4, 12], "900 K": [0.011, 0.11, 1.1, 9.3]}, "conductivity_over_relaxation_time_by_axis_1e18_per_ohm_m_s": {"a": {"300 K": [0.011, 0.11, 1.1, 13], "600 K": [0.011, 0.11, 1.1, 11], "900 K": [0.0094, 0.094, 0.93, 8.3]}, "c": {"300 K": [0.033, 0.33, 2.9, 17], "600 K": [0.021, 0.21, 2.0, 14], "900 K": [0.015, 0.15, 1.4, 11]}}, "fermi_level_below_the_valence_band_top_eV": {"300 K": [-0.11, -0.05, 0.02, 0.15], "600 K": [-0.28, -0.16, -0.04, 0.12], "900 K": [-0.49, -0.31, -0.13, 0.08]}, "conductivity_mass_in_electron_masses": {"300 K": [1.6, 1.6, 1.7, 2.0], "600 K": [1.9, 1.9, 2.0, 2.4], "900 K": [2.5, 2.5, 2.6, 3.0]}, "seebeck_mass_in_electron_masses": {"300 K": [2.0, 2.0, 2.1, 2.5], "600 K": [2.3, 2.3, 2.3, 2.3], "900 K": [2.3, 2.3, 2.3, 2.2]}, "highest_power_factor_over_relaxation_time_1e10_W_per_m_K2_s": {"300 K": 8.6, "600 K": 19, "900 K": 24}, "doping_at_that_power_factor_per_cm3": {"300 K": 4e+20, "600 K": 6e+20, "900 K": 8e+20}, "seebeck_coefficient_at_that_power_factor_microvolt_per_K": {"300 K": 116, "600 K": 160, "900 K": 179}, "gap_of_these_bands_eV": 3.13}, "structure": {"cell": {"a": 6.655, "c": 18.726}, "sites": [["Sc", "6c", 0, 0, 0.1664], ["Br", "18f", 0.0007, 0.3504, 0.4187]], "relaxed_in": "r²SCAN+rVV10", "starting_structure": "a calculated one from the Materials Cloud three-dimensional crystals database, as copied in the data set Massive Atomic Diversity"}, "ground_state": {"method": "r²SCAN+rVV10", "program": "dft", "energy_above_hull_meV_per_atom": 0, "magnetic_order": "none"}, "notes_on_the_results": {"notes": ["The bands have a gap of 3.13 eV, against a gap of 3.28 eV without spin–orbit coupling.", "Within 0.3 eV of their top, the valence bands have maxima at Γ (one valley) and at Γ (one valley, 0.06 eV lower)."]}, "run_times": {"this_property": ["r²SCAN single point, 2 runs (8 atoms): 5 s (50 k-points) and 8 s (196 k-points) on 4 vCPUs (AMD EPYC).", "r²SCAN single point with band energies, 3 runs (8 atoms, 50 k-points): from 7 s (bands at 45 k-points) to 11 s (bands at 64 k-points) on 4 vCPUs (AMD EPYC), summing to 26 s.", "r²SCAN+SOC single point with band energies, 2 runs (8 atoms, 50 k-points): 12 s (bands at 35 k-points) and 26 s (bands at 151 k-points) on 16 vCPUs (Intel Xeon).", "BoltzTraP2, band interpolation and Boltzmann transport (8 atoms, 13 bands, 146 irreducible k-points): 5 s on 4 vCPUs (AMD EPYC).", "BoltzTraP2, band interpolation and search for valleys (8 atoms, 13 bands, 146 irreducible k-points): 2 s on 4 vCPUs (AMD EPYC).", "Together these used 13 vCPU-minutes."]}}